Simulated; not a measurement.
{"formula": "Ca2MgFeSi4O12", "space_group": "C2", "property": "electronic permittivity and Born charges", "method": {"name": "HSE06 perturbation theory, with the ions held, on the structure from r²SCAN+U (U = 2.5 eV on Fe), in its magnetic order", "program": "dft", "known_error": "In our tests of HSE06 on 15 magnetic insulators, beside four in which it gave no value or didn't finish, the electronic permittivity was typically 6% from the measured one, and no crystal's mean error was much over 10%, except in two compounds of Eu, whose values were 20 and 51% too high."}, "notes": ["The indices and the reflectance, at normal incidence, hold well below the gap and above the vibrations, and the polarisability is by Clausius and Mossotti's relation. A single permittivity is a mean over directions, and the single index and the reflectance follow from the mean electronic permittivity. The principal indices are listed lowest first, and the birefringence is their spread.", "Tensors have x along a and y in the plane of a and b, and a Born tensor is that of the atom at its site's listed position, with a row for each direction of the field. An element's sites are numbered in the structure's order.", "The structure's stability wasn't tested in HSE06.", "The remaining notes are on the crystal's structure and ground state.", "In our tests on oxides, the gap in r²SCAN with a U missed measured ones by 0.5 eV on average, and was about as often too wide as too narrow.", "r²SCAN+U can choose the wrong magnetic order, or give one to a crystal that really has none."], "structure": {"cell": {"a": 9.8, "b": 8.974, "c": 5.265, "beta": 105.48}, "sites": [["Ca", "2a", 0, 0, 0], ["Ca", "2b", 0, 0.6004, 0.5], ["Mg", "2a", 0, 0.39, 0], ["Fe", "2b", 0, 0.2064, 0.5], ["Si", "4c", 0.2119, 0.7047, 0.0156], ["Si", "4c", 0.2136, 0.8905, 0.5183], ["O", "4c", 0.1165, 0.3897, 0.3915], ["O", "4c", 0.1186, 0.211, 0.9053], ["O", "4c", 0.1363, 0.5493, 0.9274], ["O", "4c", 0.1382, 0.0457, 0.4274], ["O", "4c", 0.1482, 0.816, 0.7516], ["O", "4c", 0.1511, 0.7797, 0.2543]], "relaxed_in": "r²SCAN+U (U = 2.5 eV on Fe)", "starting_structure": "a calculated one from the Materials Project"}, "values": {"electronic_permittivity": 2.89, "refractive_index": 1.7, "principal_refractive_indices": [1.688, 1.694, 1.719], "birefringence": 0.031, "reflectance_below_the_gap": 0.067, "electronic_polarisability_Å3_per_formula_unit": 20.6, "electronic_permittivity_tensor": [[2.87, 0, 0.04], [0, 2.87, 0], [0.04, 0, 2.93]], "born_charges_e": [{"site": "Ca1", "mean": 2.47, "tensor": [[2.33, 0, 0.05], [0, 2.4, 0], [0.13, 0, 2.69]]}, {"site": "Ca2", "mean": 2.44, "tensor": [[2.39, 0, 0.18], [0, 2.42, 0], [0.13, 0, 2.51]]}, {"site": "Mg", "mean": 2.15, "tensor": [[2.17, 0, 0.06], [0, 2.24, 0], [-0.01, 0, 2.05]]}, {"site": "Fe", "mean": 2.29, "tensor": [[2.41, 0, 0.06], [0, 2.41, 0], [-0.05, 0, 2.06]]}, {"site": "Si1", "mean": 3.21, "tensor": [[3.1, 0.15, -0.05], [-0.12, 3.07, 0.08], [0.13, 0.12, 3.45]]}, {"site": "Si2", "mean": 3.24, "tensor": [[3.16, -0.32, 0.07], [-0.02, 3.17, -0.16], [-0.02, 0.02, 3.39]]}, {"site": "O1", "mean": -1.84, "tensor": [[-2.28, -0.13, -0.17], [-0.08, -1.73, 0.03], [-0.18, -0.03, -1.51]]}, {"site": "O2", "mean": -1.82, "tensor": [[-2.09, 0.01, -0.24], [-0.13, -1.57, -0.02], [-0.32, 0.04, -1.8]]}, {"site": "O3", "mean": -1.8, "tensor": [[-1.64, -0.35, -0.16], [-0.34, -1.99, -0.12], [-0.19, -0.1, -1.77]]}, {"site": "O4", "mean": -1.87, "tensor": [[-1.79, 0.59, -0.15], [0.5, -2.1, 0.14], [-0.01, -0.09, -1.72]]}, {"site": "O5", "mean": -1.9, "tensor": [[-1.56, -0.16, 0.23], [-0.16, -1.79, 0.57], [0.23, 0.63, -2.34]]}, {"site": "O6", "mean": -1.9, "tensor": [[-1.56, 0.25, 0.3], [0.18, -1.8, -0.59], [0.26, -0.68, -2.35]]}]}, "ground_state": {"method": "r²SCAN+U", "program": "dft", "energy_above_hull_meV_per_atom": 1, "magnetic_order": "antiferromagnetic"}, "run_times": {"this_property": ["HSE06 single point (40 atoms, 6 k-points, spin-polarised): 4.3 min on 16 vCPUs (AMD EPYC).", "HSE06 DFPT permittivity and Born charges with their ground state (40 atoms, 6 k-points, spin-polarised): 12 min on 32 vCPUs (AMD EPYC).", "Together these used 7.7 vCPU-hours."]}}